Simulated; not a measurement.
{"step": "AlI3* → AlI2* + I*", "covered_by": "Al*, 12 in the cell, or 12.8 a nm²", "face": "NiAl(110)", "about": "Part of a network of reactions for the thermal atomic layer deposition of NiAl on itself. The slab was cut from the crystal at rev-vdW-DF2's lattice (a = 2.881 Å), and is 6.2 Å thick, with its lowest 50% of atoms held and Al and Ni outermost. In rev-vdW-DF2 it had the lowest surface energy of 8 endings of 5 low-index faces that aren't polar, each in its smallest cell, at chemical potentials midway between those of the film's equilibria with its two neighbouring solids. In rev-vdW-DF2's tests of this slab with Cl, CO and an adatom, a finer k-mesh than the energies' moved an energy of adsorption by up to 0.02 eV (1.2%), a wider cell (where the site was the same) by 0.01 eV (1.1%), and more held layers by 0.04 eV (2.9%), where the percentages are of those energies' mean size.", "method": "Plane-wave PAW DFT in our DFT code. rev-vdW-DF2 made the structures and vibrations, from starts that learned potentials proposed, and r²SCAN+rVV10, optB88-vdW and RPBE are single points on those structures. optB88-vdW is close kin to rev-vdW-DF2, so their agreement shows little. RPBE has no dispersion, so it binds large fragments too weakly, to the slab and to each other. A star marks what is adsorbed. Energies are electronic, with no zero-point energy unless they say so. PET-MAD ran with D3 dispersion. The slab is Al32Ni32, with its lowest 32 atoms held, in a cell of 0.94 nm² by 25 Å, with a dipole correction. Its k-mesh is 2×2 shifted for structures and 3×3 for energies, which are extrapolated from a Gaussian smearing of 0.2 eV. Each energy had a search for lower electronic states. rev-vdW-DF2's also tested for a magnet, and the other methods have spin only where it found one. In a bond or a structure the slab's atoms are marked (s) and the layer's (l), and z is from the slab's highest atom under the layer alone. Atoms count as bonded within 1.22 times the sum of their covalent radii plus 0.1 Å, and hollows of different stacking aren't told apart. Wavenumbers are with the slab held still, so by the reduced mass the stretch of a bond to one of its atoms is too low, by up to about half where that atom is much the lighter. The layer is held still too, so the stretch of a heavy atom's bond to one of its light atoms can be several times too low. The layer serves as the surface. Its atoms stay near their places in the lowest arrangement found in which all touch the slab, and none of the slab's moves by over about 1.8 Å. Each energy is taken against that layer alone. Whatever the equation names is added to the whole layer. Whether such a layer would form, or last at a process's temperature, isn't tested here. Each reactant and product is at its lowest found, in a cell of its own with the whole layer.", "the_layer_alone_in_rev-vdW-DF2": {"copies_by_their_bonds": {"Al to 2 Al and 2 Ni": 8, "Al to 2 Al": 4}, "contacts_of_bonding_length_between_copies": {"Al–Al": 24}}, "search": "The learned potential PET-MAD began 18 scans and 40 guesses with the bonds half made, and refined the lowest. DFT tried 3 of its lowest paths, and a lower one may exist. Moves between sites are taken to be faster than the step.", "known_errors": ["Against 15 barriers of small molecules on Ru, Rh, Ir and NiAl, derived from measurements (three are those of functionals that match molecular beams, one of them RPBE), the mean absolute error was 0.41 eV (46% of the mean size) in rev-vdW-DF2, 0.50 (55%) in r²SCAN+rVV10, 0.35 (39%) in optB88-vdW and 0.16 (18%) in RPBE. On average rev-vdW-DF2 put the 7 from the gas 0.56 eV (77%) too low, the 5 splittings on the surface 0.29 eV (31%) too low and the 3 recombinations 0.28 eV (22%) too high. In rev-vdW-DF2, 29 differences between them of over 0.2 eV (0.87 on average) were 58% off, and 86% had the right sign. So rev-vdW-DF2 missed our pass mark (0.2 eV and 25%, with differences under 50% off and 85% right in sign). RPBE met it. Trends between faces are barely tested. No measured case had a halogen, a precursor or a large ligand, or was on Mo or a silicide.", "In all 26 whole reactions that were checked against tabulated enthalpies (of metal halides, carbonyls and RuO₄), all four methods put the way from the gaseous precursor to the film too far uphill, by a mean 1.6 to 1.9 eV a molecule (47% to 57% of the mean size). Their spread doesn't show this error, and how it's shared among the steps is unknown.", "That check is of clean faces. Among spectators only two values were checked, water's binding among O on Ru and CO's barrier to burning among O on Rh (with 0.44 of a layer, against the measured 0.5), and the mean absolute error was 0.18 eV (20% of the mean size) in rev-vdW-DF2, 0.33 (37%) in r²SCAN+rVV10, 0.18 (21%) in optB88-vdW and 0.27 (30%) in RPBE. These are too few for a pass.", "A lower arrangement may exist. A fragment that is no step's reactant has seldom had such a start.", "Of 161 random states and tops on covered faces, a search twice as long from another seed found one lower by over 0.1 eV for 29 (18%), by 1.12 eV at most, and only a higher one for 25. It found one for 1 of the 2 that had none.", "In 14 random cases with no spin in the narrower cells, VASP's r²SCAN+rVV10 gave the saddles' heights over their two ends within 0.008 eV of this program's on average (1.0% of their mean size), and 0.04 eV at worst."], "outcome": "The top is a saddle that was converged on DFT's forces, with a negative curvature along its mode. DFT relaxations from its two sides gave the structures before and after it. Those could stop at 0.05 eV/Å, so either may be a shelf and no true minimum.", "top_above_the_reactants_eV": {"covered": {"rev-vdW-DF2": 0.25, "r²SCAN+rVV10": 0.33, "optB88-vdW": 0.28, "RPBE": 0.21, "range": "0.12 eV, 45% of their mean size (0.08 eV without RPBE)"}, "clean": {"r²SCAN+rVV10": -0.22, "optB88-vdW": -0.05, "RPBE": -0.09}}, "top_above_the_free_molecule_eV": {"covered": {"rev-vdW-DF2": -1.64, "r²SCAN+rVV10": -1.48, "optB88-vdW": -1.69, "RPBE": -0.71, "range": "0.98 eV, 71% of their mean size (0.21 eV without RPBE)", "signs": "agree"}, "clean": {"rev-vdW-DF2": -2.16, "r²SCAN+rVV10": -2.44, "optB88-vdW": -2.12, "RPBE": -0.92}}, "rise_of_the_top_from_the_clean_face_eV": {"r²SCAN+rVV10": 0.96, "optB88-vdW": 0.43, "RPBE": 0.21, "signs": "agree"}, "rates": {"about": "By transition-state theory, at kT/h over the highest in free energy of the top and the two sides, with no tunnelling, diffusion or count of equivalent paths. Where two fragments meet, a constant is per site, and is to be multiplied by both coverages. The adsorbate's atoms vibrate harmonically on a rigid slab, with imaginary modes and those under 50 cm⁻¹ raised to that, which understates the entropy of what is loosely bound. They leave out the layer's own vibrations and the entropy of its arrangements. The products apart have no energy here, so no rise to them is counted.", "°C": [200, 300, 400], "forward": {"rev-vdW-DF2_zero_point_change_to_the_top_eV": -0.01, "rev-vdW-DF2_prefactor_over_the_top_at_300_°C_per_s": "3.5e+12", "log10_rate_constant_per_s": {"rev-vdW-DF2": [10.0, 10.5, 10.8], "r²SCAN+rVV10": [9.1, 9.8, 10.2], "optB88-vdW": [9.7, 10.2, 10.5], "RPBE": [10.4, 10.8, 11.1], "range": [1.3, 1.0, 0.9], "range_without_RPBE": [0.9, 0.7, 0.6]}}, "from_the_gas": {"about": "Of an ideal gas that is trapped at every collision, and then either leaves or takes this step, on 15 sites a nm².", "collisions_per_site_and_s_at_10_Pa": [4000.0, 3600.0, 3400.0], "log10_chance_per_collision": {"rev-vdW-DF2": [0.0, 0.0, 0.0], "r²SCAN+rVV10": [0.0, 0.0, 0.0], "optB88-vdW": [0.0, 0.0, 0.0], "RPBE": [0.0, 0.0, -0.1], "range": [0.0, 0.0, 0.1], "range_without_RPBE": [0.0, 0.0, 0.0]}}}, "in_rev-vdW-DF2": {"apart": {"AlI3*": "Al to 2 Al; I to 1 Al (×2)"}, "along_the_path": {"before": {"eV_against_the_top_on_the_structures_mesh": -0.21, "parting_Al1–I3_Å": 2.66, "bonded": "Al to 2 Al; I to 1 Al (×3)"}, "top": {"eV_against_the_top_on_the_structures_mesh": 0.0, "parting_Al1–I3_Å": 3.4, "bonded": "Al to 3 Al; I to 1 Al (×3)"}, "after": {"eV_against_the_top_on_the_structures_mesh": -0.45, "parting_Al1–I3_Å": 5.46, "bonded": "Al to 6 Al; I to 1 Al (×3)"}}, "at_the_top": {"bonds_to_the_slab_Å": {"Al1–Al(l)": [2.68, 2.82, 3.01], "I2–Al(l)": [2.75], "I3–Al(l)": [2.66], "I4–Al(l)": [2.83]}, "own_bonds_Å": {"Al1–I2": 2.78, "Al1–I4": 2.73}, "bader_charge_e": -1.26, "bader_charges_e": {"Al1": 0.8, "I2": -0.7, "I3": -0.67, "I4": -0.69}, "work_function_eV": {"the_layer_alone": 4.4, "with_it": 4.75}, "wavenumbers_cm-1": "107i 21 22 26 36 57 72 80 92 110 209 267", "structure_Å": "Al1 0.00 0.00 3.98; I2 0.28 2.22 5.64; I3 3.02 -0.74 5.35; I4 -1.69 -1.36 5.64; Al(l) 0.07 -1.97 1.96; Al(l) 0.81 2.72 2.99; Al(l) 1.63 0.34 1.88; Al(l) 4.05 0.14 3.06; Al(l) -2.39 -2.02 2.98"}}, "notes": ["On the clean face, the Al–I distance is already 3.45 Å in the minimum before the saddle, which is past what counts as a bond. ", "Where a top lies below the reactants or the products, the barrier is only the rise to the higher of those."], "doubts": ["Some of these results are doubtful; see the notes after them."], "notes_on_the_results": {"doubts": ["On PET-MAD 35 of 112 starts of AlI3* on the clean face broke up, so it may split as it lands. Its state is only the lowest that stayed whole."]}, "run_times": ["a search for a fragment's layers with the learned potential PET-MAD (84 atoms): 852 s on 16 vCPUs (AMD EPYC).", "anneals by molecular dynamics, and relaxations with a learned potential, and not DFT (76 atoms): 113 s on one shared H100.", "relaxations with a learned potential, and not DFT (76 atoms): 1 s on one shared H100.", "rev-vdW-DF2 relaxation of a slab in our DFT code, 5 runs (76 atoms): 21 to 61 s each on 16 vCPUs (AMD EPYC).", "rev-vdW-DF2 single point on a slab in our DFT code, with a search for lower electronic states, 4 runs (76 to 80 atoms): 26 to 237 s each on 16 vCPUs (AMD EPYC).", "a search for a fragment's poses with the learned potential PET-MAD (80 atoms): 1,058 s on 16 vCPUs (Intel Xeon).", "a search for a step's saddles with the learned potential PET-MAD (80 atoms): 386 s on 16 vCPUs (Intel Xeon).", "rev-vdW-DF2 search for a saddle and its ends in our DFT code, with the learned potential PET-MAD choosing the steps (80 atoms): 1,352 s on 16 vCPUs (Intel Xeon).", "r²SCAN+rVV10 single point on a slab in our DFT code, with a search for lower electronic states, 2 runs (76 to 80 atoms): 98 to 126 s each on 16 vCPUs (AMD EPYC).", "optB88-vdW single point on a slab in our DFT code, with a search for lower electronic states, 2 runs (76 to 80 atoms): 43 to 46 s each on 16 vCPUs (AMD EPYC, Intel Xeon).", "RPBE single point on a slab in our DFT code, with a search for lower electronic states, 2 runs (76 to 80 atoms): 23 to 38 s each on 16 vCPUs (AMD EPYC).", "rev-vdW-DF2 force constants of an adsorbate by finite differences in our DFT code (80 atoms): 395 s on 16 vCPUs (Intel Xeon)."]}